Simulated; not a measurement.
{"material": "TiCr₂ on InAs(110)", "family": "metallic compounds on III–V and II–VI semiconductors", "design": {"semiconductor": "InAs", "face": "(110)", "contact": "TiCr2"}, "name": "TiCr₂ on InAs(110)", "semiconductor": "InAs", "semiconductor_face": "(110)", "contact": "TiCr2", "contact_structure": "relaxed from COD 1525361", "contact_space_group": "P6_3/mmc", "spin": "none, so any magnetic order is left out", "terminating_element": null, "segregated_element": null, "method": "Periodic cells of alternating semiconductor and contact, each with two interfaces and its own orientation of the contact, which takes the strain. The learned potential PET-MAD chose each cell's endings and arrangement. Our DFT code then relaxed all but the semiconductor's middle in r²SCAN (PAW, 480 eV). A barrier joins r²SCAN's Fermi level to the bulk's HSE06 band edges through the electrostatic potential in that middle, with spin–orbit coupling in the valence edge. It and the interface energy are means of the cell's two interfaces. The interface energy is against the bulk semiconductor and the strained contact, whose strain energy is the learned potential's, at the chemical potentials given, which are in the middle of any range that is left free, and against the pure element for any added atoms. That with no reservoir has each cell at the potentials that favour it least, of those that the two crystals allow. A relaxation has settled once its forces are under 0.12 eV/Å and the next step promises under 0.03 eV, or once they are under 0.35 eV/Å and two steps have gained under 0.03 eV.", "check_against_measurements": {"summary": "This method failed its comparison with measurements on such contacts. Against 47 published barriers of cleanly laid contacts on III–V crystals, nearly all pure metals and two on an antimony-covered face, it was 0.30 eV off (root mean square), and 0.19 eV too low on average. The difference between two contacts on one crystal was 0.22 eV off, which is worse than the 0.17 eV of predicting none, though the difference between two semiconductors under one metal did beat that. These compounds, the ordered alloys and interface energies are unchecked. So these values are this method's, and aren't known to be a real contact's.", "properties": {}}, "notes": ["arsenic's chemical potential is against its layers as r²SCAN relaxed them, which lie much further apart than in grey arsenic", "every interface is clean and at 0 K; the search lets the outer 3 to 4 Å of each crystal mix, which for a reactive metal can take up most or all of the contact, as that may be only 11 Å thick", "the search is short and can miss the lowest arrangement, and the barriers have no image lowering or band bending", "the k-mesh is shifted to leave out the zone's centre, so states at a band's very edge aren't sampled; a negative barrier means that the Fermi level lies in the band, and its size is rough", "VASP supplied the band edges' small steps from the k-mesh to the true extrema, and the spin–orbit shift"], "caution": "Some of these results are doubtful; see the notes after them.", "electron_barrier_eV": -0.54, "hole_barrier_eV": 0.79, "hse06_band_gap_eV": 0.25, "interface_energy_J_per_m2": 0.46, "interface_energy_with_no_reservoir_J_per_m2": 0.61, "values_are": "means over the cells", "cells_without_a_result": 0, "barrier_standard_error_eV": 0.14, "barrier_standard_error_is": "from the 0.14 eV by which such a contact's cells usually scatter", "chemical_potentials_against_the_elements_eV": {"In": -0.39, "As": -0.39, "Ti": -0.12, "Cr": -0.06}, "cells": [{"contact_face": "(0001)", "contact_strains_percent": [2.7, 0.6], "area_angstrom2": 105.5, "formula": "As47Cr83In45Ti52", "electron_barrier_eV": -0.54, "hole_barrier_eV": 0.79, "interface_energy_J_per_m2": 0.46, "depth_of_the_deepest_atom_whose_bonding_differs_from_the_bulks_angstrom": 4.3, "k_mesh": [4, 2, 1], "largest_force_eV_per_angstrom": 0.066, "relaxation_settled": true, "thickest_mixed_layer_angstrom": 2.4, "contact_atoms": 135, "contact_atoms_over_3.6_angstrom_from_the_semiconductors": 99, "structure_from_the_learned_potential": {"lattice_angstrom": [[-8.638, 0.0, 0.0], [-4.319, -12.216, 0.0], [1.121, -1.465, 41.841]], "species": ["Cr", "Cr", "Cr", "Cr", "Cr", "Cr", "Cr", "Cr", "Cr", "Cr", "Cr", "Cr", "Cr", "Cr", "Cr", "Ti", "Ti", "Ti", "Ti", "Ti", "Cr", "Cr", "Cr", "As", "Ti", "Ti", "Cr", "Ti", "Ti", "Ti", "As", "As", "As", "As", "In", "As", "In", "Ti", "In", "As", "In", "In", "As", "As", "In", "In", "In", "In", "As", "As", "In", "As", "In", "As", "In", "As", "In", "As", "In", "As", "In", "As", "In", "As", "In", "As", "In", "As", "In", "As", "In", "As", "In", "As", "In", "As", "In", "As", "In", "As", "In", "As", "In", "As", "In", "As", "In", "As", "In", "As", "In", "As", "In", "As", "In", "As", "In", "As", "In", "In", "In", "In", "As", "As", "As", "As", "As", "As", "In", "In", "In", "As", "As", "In", "In", "In", "Ti", "In", "As", "In", "As", "As", "Ti", "Ti", "Ti", "Ti", "Ti", "As", "Cr", "Cr", "Cr", "Cr", "Ti", "Ti", "Ti", "Ti", "Ti", "Cr", "Cr", "Cr", "Cr", "Cr", "Cr", "Cr", "Cr", "Cr", "Cr", "Cr", "Cr", "Cr", "Cr", "Cr", "Ti", "Ti", "Ti", "Ti", "Ti", "Cr", "Cr", "Cr", "Cr", "Cr", "Ti", "Ti", "Ti", "Ti", "Ti", "Cr", "Cr", "Cr", "Cr", "Cr", "Cr", "Cr", "Cr", "Cr", "Cr", "Cr", "Cr", "Cr", "Cr", "Cr", "Ti", "Ti", "Ti", "Ti", "Ti", "Cr", "Cr", "Cr", "Cr", "Cr", "Ti", "Ti", "Ti", "Ti", "Ti", "Cr", "Cr", "Cr", "Cr", "Cr", "Cr", "Cr", "Cr", "Cr", "Cr", "Cr", "Cr", "Cr", "Cr", "Cr", "Ti", "Ti", "Ti", "Ti", "Ti", "Cr", "Cr", "Cr", "Cr", "Cr", "Ti", "Ti", "Ti", "Ti", "Ti"], "cartesian_positions_angstrom": [[-3.193, -1.833, -14.424], [-3.182, -4.231, -14.406], [-5.315, -3.031, -14.418], [-3.166, -6.703, -14.375], [-7.509, -4.254, -14.401], [-0.992, -0.552, -14.393], [-11.81, -11.536, -14.37], [-7.51, -1.759, -14.394], [-9.607, -5.446, -14.357], [-11.786, -9.052, -14.329], [-7.478, -11.531, -14.349], [-9.588, -10.305, -14.296], [-7.484, -6.66, -14.279], [-5.311, -7.87, -14.268], [-7.468, -9.105, -14.203], [-5.339, -5.454, -13.021], [-5.351, -0.611, -13.014], [-1.083, -2.967, -13.017], [-5.254, -10.287, -12.945], [-9.554, -7.863, -12.808], [-6.709, -3.01, -12.486], [-2.488, -0.648, -12.445], [-11.067, -10.206, -12.355], [-2.479, -5.47, -12.319], [-8.181, -5.315, -12.099], [-3.93, -3.05, -12.119], [-6.642, -7.762, -12.069], [-8.226, -0.61, -12.112], [-3.818, -7.882, -12.013], [-8.154, -10.507, -11.991], [-10.549, -11.895, -10.797], [-5.768, -11.633, -10.788], [-8.415, -2.986, -10.764], [-3.98, -1.0, -10.526], [-5.807, -4.706, -10.343], [-8.369, -6.898, -10.223], [-10.032, -8.959, -10.095], [-3.83, -10.436, -9.908], [-2.362, -3.6, -9.9], [-4.644, -7.938, -9.661], [-6.951, -9.353, -9.59], [-6.747, -1.85, -8.899], [-10.79, -10.356, -7.779], [-6.374, -4.623, -7.664], [-4.522, -0.072, -7.653], [-8.666, -0.032, -7.614], [-4.285, -6.249, -7.57], [-8.539, -6.128, -7.571], [-2.124, -4.696, -7.545], [-6.607, -10.796, -7.414], [-6.478, -3.054, -5.399], [-8.638, -7.635, -5.399], [-2.16, -3.054, -5.399], [-4.319, -7.635, -5.399], [-6.478, -9.162, -5.399], [-4.319, -1.527, -5.399], [-10.797, -9.162, -5.399], [-8.638, -1.527, -5.399], [-4.319, 0.0, -3.239], [-6.478, -4.581, -3.239], [0.0, 0.0, -3.239], [-2.16, -4.581, -3.239], [-4.319, -6.108, -3.239], [-6.478, -10.689, -3.239], [-8.638, -6.108, -3.239], [-10.797, -10.689, -3.239], [-6.478, -9.162, -1.08], [-4.319, -1.527, -1.08], [-10.797, -9.162, -1.08], [-8.638, -1.527, -1.08], [-2.16, -3.054, -1.08], [-4.319, -7.635, -1.08], [-6.478, -3.054, -1.08], [-8.638, -7.635, -1.08], [-4.319, -6.108, 1.08], [-6.478, -10.689, 1.08], [-8.638, -6.108, 1.08], [-10.797, -10.689, 1.08], [-8.638, 0.0, 1.08], [-2.16, -4.581, 1.08], [-4.319, 0.0, 1.08], [-6.478, -4.581, 1.08], [-2.16, -3.054, 3.239], [-4.319, -7.635, 3.239], [-6.478, -3.054, 3.239], [-8.638, -7.635, 3.239], [-10.797, -9.162, 3.239], [-8.638, -1.527, 3.239], [-6.478, -9.162, 3.239], [-4.319, -1.527, 3.239], [-8.638, 0.0, 5.399], [-2.16, -4.581, 5.399], [-4.319, 0.0, 5.399], [-6.478, -4.581, 5.399], [-8.638, -6.108, 5.399], [-10.797, -10.689, 5.399], [-4.319, -6.108, 5.399], [-6.478, -10.689, 5.399], [-6.413, -9.11, 7.457], [-10.804, -9.095, 7.486], [-6.472, -3.029, 7.519], [-2.232, -3.081, 7.542], [-8.691, -1.567, 7.583], [-4.299, -7.589, 7.606], [-8.608, -7.638, 7.608], [-4.322, -1.462, 7.626], [-6.429, -4.66, 9.589], [-2.361, -4.754, 9.618], [-8.533, -11.998, 9.674], [-0.125, 0.001, 9.674], [-8.688, -6.017, 9.701], [-6.397, -10.437, 9.725], [-10.902, -10.615, 9.797], [-4.456, -6.452, 10.023], [-5.815, -2.887, 11.362], [-5.966, -8.55, 11.683], [-6.367, -0.126, 11.805], [-2.388, -3.548, 11.876], [-8.502, -1.616, 12.093], [-11.395, -9.328, 12.129], [-8.452, -6.957, 12.224], [-8.246, -11.785, 12.446], [-4.122, -6.968, 13.575], [-8.557, -4.544, 13.58], [-8.541, -9.365, 13.639], [-4.242, -1.902, 13.637], [-4.195, -11.74, 13.76], [-5.606, -4.483, 13.801], [-10.141, -6.957, 13.905], [-1.377, -2.038, 13.927], [-10.044, -11.679, 14.045], [-5.483, -9.323, 14.195], [-7.07, -1.944, 14.446], [-7.034, -6.935, 14.44], [-2.737, -4.482, 14.563], [-7.056, -11.786, 14.643], [-11.37, -9.339, 14.796], [-7.114, -4.47, 15.851], [-9.221, -3.28, 15.878], [-9.216, -5.659, 15.889], [-4.928, -3.218, 15.896], [-9.212, -8.114, 15.936], [-7.11, -9.339, 15.951], [-0.591, -0.821, 15.942], [-2.805, -2.035, 15.927], [-4.908, -5.69, 15.912], [-4.909, -8.082, 15.965], [-2.784, -6.873, 15.957], [-9.215, -10.546, 16.007], [-4.917, -0.837, 15.977], [-4.899, -10.612, 16.035], [-11.417, -11.819, 16.034], [-11.392, -9.338, 17.507], [-7.072, -6.891, 17.368], [-2.761, -4.459, 17.394], [-7.078, -2.053, 17.377], [-7.072, -11.812, 17.45], [-9.955, -11.811, 17.905], [-5.651, -9.345, 17.896], [-9.947, -6.891, 17.851], [-5.647, -4.468, 17.816], [-1.322, -2.039, 17.84], [-8.511, -9.34, 18.342], [-4.212, -6.893, 18.327], [-8.523, -4.466, 18.304], [-4.209, -2.041, 18.337], [-4.204, -11.816, 18.353], [-10.692, -8.145, 19.812], [-6.383, -5.708, 19.778], [-2.062, -3.274, 19.778], [-6.383, -0.844, 19.797], [-6.38, -10.605, 19.817], [-4.182, -9.35, 19.821], [-8.493, -6.901, 19.781], [-4.184, -4.466, 19.787], [-8.497, -2.033, 19.784], [-8.496, -11.802, 19.811], [-10.69, -10.557, 19.824], [-6.381, -8.099, 19.792], [-2.06, -5.658, 19.779], [-6.38, -3.231, 19.781], [-2.057, -0.79, 19.806], [-8.52, -9.356, 21.269], [-4.207, -6.91, 21.252], [-8.525, -4.467, 21.242], [-4.206, -2.025, 21.26], [-4.205, -11.802, 21.271], [-9.959, -11.8, 21.729], [-5.64, -9.357, 21.728], [-9.96, -6.913, 21.709], [-5.644, -4.47, 21.709], [-1.324, -2.026, 21.716], [-11.39, -9.358, 22.189], [-7.075, -6.914, 22.168], [-2.757, -4.469, 22.162], [-7.077, -2.025, 22.174], [-7.074, -11.797, 22.196], [-7.102, -9.358, 23.663], [-2.787, -6.922, 23.626], [-7.111, -4.47, 23.626], [-2.787, -2.017, 23.641], [-11.423, -11.791, 23.654], [-9.215, -8.168, 23.646], [-4.907, -5.725, 23.627], [-9.227, -3.268, 23.626], [-4.902, -0.82, 23.647], [-4.903, -10.597, 23.665], [-9.215, -10.551, 23.671], [-4.905, -8.122, 23.644], [-9.228, -5.677, 23.619], [-4.911, -3.222, 23.63], [-0.586, -0.768, 23.653], [-11.386, -9.363, 25.114], [-7.074, -6.934, 25.088], [-2.766, -4.478, 25.066], [-7.08, -2.013, 25.091], [-7.065, -11.776, 25.141], [-9.948, -11.786, 25.593], [-5.644, -9.358, 25.63], [-9.957, -6.927, 25.56], [-5.655, -4.475, 25.536], [-1.326, -2.012, 25.556], [-8.497, -9.352, 26.085], [-4.211, -6.939, 26.001], [-8.535, -4.479, 25.983], [-4.206, -2.017, 26.002], [-4.201, -11.768, 26.049]]}, "structure_relaxed_in_r2scan": {"lattice_angstrom": [[-8.638, 0.0, 0.0], [-4.319, -12.216, 0.0], [1.11, -1.484, 41.814]], "species": ["Cr", "Cr", "Cr", "Cr", "Cr", "Cr", "Cr", "Cr", "Cr", "Cr", "Cr", "Cr", "Cr", "Cr", "Cr", "Ti", "Ti", "Ti", "Ti", "Ti", "Cr", "Cr", "Cr", "As", "Ti", "Ti", "Cr", "Ti", "Ti", "Ti", "As", "As", "As", "As", "In", "As", "In", "Ti", "In", "As", "In", "In", "As", "As", "In", "In", "In", "In", "As", "As", "In", "As", "In", "As", "In", "As", "In", "As", "In", "As", "In", "As", "In", "As", "In", "As", "In", "As", "In", "As", "In", "As", "In", "As", "In", "As", "In", "As", "In", "As", "In", "As", "In", "As", "In", "As", "In", "As", "In", "As", "In", "As", "In", "As", "In", "As", "In", "As", "In", "In", "In", "In", "As", "As", "As", "As", "As", "As", "In", "In", "In", "As", "As", "In", "In", "In", "Ti", "In", "As", "In", "As", "As", "Ti", "Ti", "Ti", "Ti", "Ti", "As", "Cr", "Cr", "Cr", "Cr", "Ti", "Ti", "Ti", "Ti", "Ti", "Cr", "Cr", "Cr", "Cr", "Cr", "Cr", "Cr", "Cr", "Cr", "Cr", "Cr", "Cr", "Cr", "Cr", "Cr", "Ti", "Ti", "Ti", "Ti", "Ti", "Cr", "Cr", "Cr", "Cr", "Cr", "Ti", "Ti", "Ti", "Ti", "Ti", "Cr", "Cr", "Cr", "Cr", "Cr", "Cr", "Cr", "Cr", "Cr", "Cr", "Cr", "Cr", "Cr", "Cr", "Cr", "Ti", "Ti", "Ti", "Ti", "Ti", "Cr", "Cr", "Cr", "Cr", "Cr", "Ti", "Ti", "Ti", "Ti", "Ti", "Cr", "Cr", "Cr", "Cr", "Cr", "Cr", "Cr", "Cr", "Cr", "Cr", "Cr", "Cr", "Cr", "Cr", "Cr", "Ti", "Ti", "Ti", "Ti", "Ti", "Cr", "Cr", "Cr", "Cr", "Cr", "Ti", "Ti", "Ti", "Ti", "Ti"], "cartesian_positions_angstrom": [[-3.166, -1.807, -14.414], [-3.172, -4.207, -14.401], [-5.295, -3.014, -14.41], [-3.156, -6.692, -14.381], [-7.484, -4.231, -14.396], [-0.973, -0.538, -14.39], [-11.799, -11.526, -14.37], [-7.493, -1.757, -14.388], [-9.578, -5.439, -14.357], [-11.779, -9.054, -14.318], [-7.478, -11.509, -14.35], [-9.584, -10.301, -14.305], [-7.455, -6.645, -14.278], [-5.285, -7.862, -14.268], [-7.453, -9.086, -14.2], [-5.31, -5.457, -13.04], [-5.328, -0.598, -13.01], [-1.068, -2.972, -12.997], [-5.255, -10.27, -12.934], [-9.545, -7.857, -12.84], [-6.654, -2.968, -12.479], [-2.47, -0.627, -12.478], [-11.052, -10.219, -12.361], [-2.461, -5.473, -12.339], [-8.103, -5.299, -12.142], [-3.91, -3.017, -12.144], [-6.614, -7.757, -12.058], [-8.231, -0.572, -12.173], [-3.82, -7.888, -12.039], [-8.153, -10.507, -12.01], [-10.596, -11.926, -10.786], [-5.748, -11.666, -10.757], [-8.365, -2.95, -10.766], [-3.989, -0.955, -10.558], [-5.707, -4.624, -10.359], [-8.369, -6.844, -10.231], [-10.048, -8.908, -10.147], [-3.815, -10.395, -9.948], [-2.358, -3.58, -9.93], [-4.67, -7.924, -9.662], [-6.961, -9.337, -9.635], [-6.825, -1.802, -8.823], [-10.808, -10.309, -7.81], [-6.363, -4.596, -7.66], [-4.618, -0.067, -7.666], [-8.777, 0.019, -7.623], [-4.273, -6.24, -7.587], [-8.517, -6.115, -7.584], [-2.104, -4.682, -7.546], [-6.72, -10.767, -7.417], [-6.478, -3.054, -5.399], [-8.638, -7.635, -5.399], [-2.16, -3.054, -5.399], [-4.319, -7.635, -5.399], [-6.478, -9.162, -5.399], [-4.319, -1.527, -5.399], [-10.797, -9.162, -5.399], [-8.638, -1.527, -5.399], [-4.319, 0.0, -3.239], [-6.478, -4.581, -3.239], [0.0, 0.0, -3.239], [-2.16, -4.581, -3.239], [-4.319, -6.108, -3.239], [-6.478, -10.689, -3.239], [-8.638, -6.108, -3.239], [-10.797, -10.689, -3.239], [-6.478, -9.162, -1.08], [-4.319, -1.527, -1.08], [-10.797, -9.162, -1.08], [-8.638, -1.527, -1.08], [-2.16, -3.054, -1.08], [-4.319, -7.635, -1.08], [-6.478, -3.054, -1.08], [-8.638, -7.635, -1.08], [-4.319, -6.108, 1.08], [-6.478, -10.689, 1.08], [-8.638, -6.108, 1.08], [-10.797, -10.689, 1.08], [-8.638, 0.0, 1.08], [-2.16, -4.581, 1.08], [-4.319, 0.0, 1.08], [-6.478, -4.581, 1.08], [-2.16, -3.054, 3.239], [-4.319, -7.635, 3.239], [-6.478, -3.054, 3.239], [-8.638, -7.635, 3.239], [-10.797, -9.162, 3.239], [-8.638, -1.527, 3.239], [-6.478, -9.162, 3.239], [-4.319, -1.527, 3.239], [-8.638, 0.0, 5.399], [-2.16, -4.581, 5.399], [-4.319, 0.0, 5.399], [-6.478, -4.581, 5.399], [-8.638, -6.108, 5.399], [-10.797, -10.689, 5.399], [-4.319, -6.108, 5.399], [-6.478, -10.689, 5.399], [-6.376, -9.092, 7.463], [-10.79, -9.084, 7.494], [-6.446, -3.037, 7.565], [-2.191, -3.061, 7.566], [-8.651, -1.532, 7.596], [-4.271, -7.553, 7.615], [-8.584, -7.623, 7.594], [-4.301, -1.451, 7.624], [-6.336, -4.679, 9.61], [-2.295, -4.73, 9.613], [-8.551, -11.971, 9.706], [-0.088, 0.037, 9.735], [-8.627, -5.98, 9.706], [-6.402, -10.422, 9.71], [-10.897, -10.554, 9.786], [-4.341, -6.486, 10.138], [-5.77, -2.889, 11.401], [-6.058, -8.581, 11.717], [-6.389, -0.14, 11.834], [-2.46, -3.625, 11.946], [-8.51, -1.621, 12.119], [-11.413, -9.251, 12.106], [-8.473, -6.932, 12.215], [-8.216, -11.768, 12.455], [-4.168, -6.958, 13.564], [-8.621, -4.512, 13.626], [-8.593, -9.362, 13.708], [-4.254, -1.911, 13.674], [-4.208, -11.712, 13.759], [-5.673, -4.489, 13.843], [-10.195, -6.962, 13.884], [-1.401, -2.01, 13.954], [-10.027, -11.705, 14.047], [-5.449, -9.263, 14.182], [-7.095, -1.966, 14.456], [-7.107, -6.945, 14.48], [-2.775, -4.498, 14.584], [-7.074, -11.788, 14.678], [-11.376, -9.352, 14.759], [-7.148, -4.48, 15.883], [-9.244, -3.275, 15.883], [-9.244, -5.675, 15.888], [-4.95, -3.221, 15.907], [-9.232, -8.13, 15.943], [-7.114, -9.351, 15.97], [-0.603, -0.823, 15.939], [-2.812, -2.049, 15.929], [-4.917, -5.718, 15.916], [-4.935, -8.09, 15.958], [-2.788, -6.884, 15.921], [-9.223, -10.554, 16.009], [-4.93, -0.841, 15.967], [-4.925, -10.624, 16.023], [-11.424, -11.818, 15.999], [-11.395, -9.357, 17.479], [-7.094, -6.899, 17.367], [-2.775, -4.474, 17.382], [-7.089, -2.056, 17.37], [-7.086, -11.827, 17.456], [-9.964, -11.819, 17.894], [-5.657, -9.365, 17.893], [-9.956, -6.904, 17.851], [-5.653, -4.482, 17.792], [-1.328, -2.05, 17.84], [-8.522, -9.355, 18.362], [-4.212, -6.903, 18.327], [-8.53, -4.474, 18.304], [-4.213, -2.052, 18.334], [-4.21, -11.826, 18.36], [-10.697, -8.155, 19.799], [-6.382, -5.711, 19.766], [-2.064, -3.278, 19.771], [-6.383, -0.85, 19.791], [-6.377, -10.613, 19.82], [-4.185, -9.36, 19.809], [-8.497, -6.913, 19.781], [-4.188, -4.477, 19.774], [-8.5, -2.042, 19.78], [-8.503, -11.81, 19.814], [-10.693, -10.57, 19.818], [-6.381, -8.108, 19.786], [-2.063, -5.674, 19.769], [-6.379, -3.243, 19.769], [-2.061, -0.804, 19.803], [-8.524, -9.363, 21.26], [-4.208, -6.918, 21.236], [-8.523, -4.475, 21.226], [-4.206, -2.039, 21.243], [-4.205, -11.808, 21.263], [-9.962, -11.809, 21.722], [-5.648, -9.361, 21.713], [-9.957, -6.921, 21.697], [-5.647, -4.479, 21.693], [-1.322, -2.033, 21.706], [-11.4, -9.362, 22.179], [-7.081, -6.922, 22.16], [-2.761, -4.48, 22.146], [-7.084, -2.031, 22.16], [-7.08, -11.806, 22.186], [-7.102, -9.365, 23.643], [-2.78, -6.932, 23.609], [-7.108, -4.477, 23.601], [-2.785, -2.03, 23.614], [-11.424, -11.799, 23.633], [-9.221, -8.167, 23.628], [-4.907, -5.728, 23.605], [-9.232, -3.277, 23.604], [-4.908, -0.823, 23.624], [-4.908, -10.595, 23.65], [-9.22, -10.554, 23.649], [-4.905, -8.133, 23.627], [-9.226, -5.686, 23.604], [-4.909, -3.23, 23.604], [-0.592, -0.776, 23.63], [-11.394, -9.367, 25.091], [-7.075, -6.937, 25.07], [-2.765, -4.486, 25.041], [-7.084, -2.022, 25.06], [-7.077, -11.781, 25.111], [-9.952, -11.791, 25.568], [-5.642, -9.368, 25.618], [-9.952, -6.93, 25.561], [-5.649, -4.48, 25.509], [-1.324, -2.017, 25.534], [-8.498, -9.354, 26.066], [-4.202, -6.945, 25.979], [-8.532, -4.485, 25.973], [-4.21, -2.02, 25.978], [-4.21, -11.777, 26.034]]}}], "notes_on_the_results": {"notes": ["at electron barriers under 0.11 eV the Fermi level is inside r²SCAN's own conduction band, whose electrons may hold the barrier up", "in its cell the two crystals have mixed, so the interface isn't abrupt: the barrier there is that of the mixed layer found, and not of the contact's own crystal and face, and the interface energy includes the heat of that reaction, as far as this thin cell and short search let it go", "the search could add or remove atoms at the chemical potentials given, as if from a reservoir, and the interface energy includes what that gained; had the two crystals been their only source, with pure elements left over, the same cells would give 0.61 J/m², or less if those elements reacted in turn"]}, "run_times": ["structure search with the learned potential PET-MAD (227 atoms): 1,746 s on 16 vCPUs (AMD EPYC).", "r²SCAN relaxation in our DFT code (227 atoms): 380 s on 60 vCPUs (AMD EPYC).", "r²SCAN single point in our DFT code (227 atoms): 1,575 s on 60 vCPUs (Intel Xeon)."]}